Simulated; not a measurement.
{"formula": "Zn2GeSiN4", "space_group": "P2_1", "property": "point defect", "of": {"defect": "N vacancy", "site": ["N", "2a", 0.4361, 0.8653, 0.3879]}, "method": {"name": "DD-RSH-CAM supercell at one k-point, with the atoms held where r²SCAN left them after a search in PBEsol, and corrected for its size", "program": "VASP 6.6.1, with our DFT code for the band gap and the permittivities, and pydefect 0.10.1 for the correction", "known_error": "Seven anion vacancies' levels were 0.2 eV from measured ones on average."}, "notes": ["The remaining notes are on the crystal's structure and ground state.", "The gap in r²SCAN is typically 20 to 30% too narrow, by our tests."], "caution": "Some of these results are doubtful; see the notes after them.", "values": {"host_band_gap_eV": 4.8, "stable_charges": [3, 1, 0, -1], "transition_levels": [{"charges": "+3/+1", "above_valence_band_eV": 0.76, "below_conduction_band_eV": 4.04}, {"charges": "+1/0", "above_valence_band_eV": 3.39, "below_conduction_band_eV": 1.41}, {"charges": "0/-1", "above_valence_band_eV": 3.89, "below_conduction_band_eV": 0.91}]}, "structure": {"cell": {"a": 5.343, "b": 5.098, "c": 6.342, "beta": 90.25}, "sites": [["Zn", "2a", 0.0787, 0, 0.3721], ["Zn", "2a", 0.4106, 0.5009, 0.8788], ["Ge", "2a", 0.4245, 0.503, 0.3704], ["Si", "2a", 0.0742, -0.0011, 0.8786], ["N", "2a", 0.0573, 0.3423, 0.9035], ["N", "2a", 0.091, 0.4007, 0.3482], ["N", "2a", 0.3864, 0.8991, 0.8603], ["N", "2a", 0.4361, 0.8653, 0.3879]], "relaxed_in": "r²SCAN", "starting_structure": "a calculated one from the Materials Project"}, "ground_state": {"method": "r²SCAN", "program": "our DFT code", "energy_above_hull_meV_per_atom": 6, "magnetic_order": "none"}, "notes_on_the_results": {"notes": ["Charges from +3 to −3 were calculated, in a supercell of 64 atoms whose images lie 9.7 Å apart. There, at one mean-value k-point, away from Γ, VASP relaxed 21 defect structures with PBEsol, and then, with r²SCAN, the best at each charge that the defect held. A relaxation stops, often at its first step in the second functional, once it is predicted to gain under 4 meV more in the first or 8 meV in the second, and that gain is counted. One that runs out of steps may have up to 50 meV left. The size correction (after Kumagai and Oba) uses a static permittivity of 9.3 to 10.1 by axis. Of three sites it is on the one that is lowest at a charge of +3, by 0.06 and 0.51 eV in PBEsol. Its other charges were started only there, and on another site its levels may differ. Of the four sites that N has, only three were calculated.", "VASP then ran DD-RSH-CAM on seven of the defect's structures and on the perfect cell, with the atoms held. Those are the states that were stable in r²SCAN or might become so, and the hybrid hasn't tested any other charge. The valence-band top is the perfect cell's highest level, moved by r²SCAN's step from its k-point to the true top, and the gap of 4.8 eV is DD-RSH-CAM's by our DFT code. DD-RSH-CAM's share of exact exchange falls from 100% at short range to 20% at long range, which is the inverse of the crystal's electronic permittivity, and is half way between at 0.3 Å.", "As the Fermi level rises through the gap, the defect's charge goes from +3 to +1, then 0, then −1. (+3/+1) lies 0.76 eV above the valence-band top and 4.04 eV below the conduction-band bottom. It takes more than one electron at once (negative U), and there the charge +2 lies 0.11 eV higher. (+1/0) lies 3.39 eV above the valence-band top and 1.41 eV below the conduction-band bottom. (0/−1) lies 3.89 eV above the valence-band top and 0.91 eV below the conduction-band bottom.", "Counting from the valence-band top, the study from r²SCAN's energies, in HSE06's gap of 4.2 eV, has (+3/+1) at 0.26 eV; (+1/0) at 2.82 eV; (0/−1) at 3.33 eV. That puts (+3/+1) 3.89 eV, (+1/0) 1.34 eV and (0/−1) 0.83 eV below HSE06's conduction-band bottom.", "At a charge of +3, its 2 nearest Ge (at first 1.85 Å away) move about 0.35 Å outwards, and its 2 nearest Zn (at first 2.01 to 2.03 Å away) move about 0.3 Å outwards. At a charge of +1, its 2 nearest Ge (at first 1.85 Å away) move about 0.1 Å inwards, and its 2 nearest Zn (at first 2.01 to 2.03 Å away) move about 0.15 Å outwards. At a charge of 0, with one unpaired electron and 51% of the atoms' spin on two Ge, its 2 nearest Ge (at first 1.85 Å away) move about 0.1 Å inwards, and its 2 nearest Zn (at first 2.01 to 2.03 Å away) move by under 0.05 Å on average. At a charge of −1, its 2 nearest Ge (at first 1.85 Å away) move about 0.1 Å inwards, and its 2 nearest Zn (at first 2.01 to 2.03 Å away) move about 0.15 Å inwards.", "At a charge of +2, DD-RSH-CAM leaves a force of 1.0 eV/Å, net of any in the perfect cell, on an atom of a localised state that misses being stable by 0.11 eV, so that state might gain up to some tenths of an eV by relaxing."]}, "run_times": {"this_property": ["Our DFT code, r²SCAN DFPT permittivity and Born charges with their ground state (16 atoms, 54 k-points, further k-points of its own for the field's response): 38 s on 4 vCPUs (Intel Xeon 6975P-C).", "Our DFT code, RPA@r²SCAN dielectric matrix at one q-point with its ground state (16 atoms, 4 k-points, 720 empty bands, 150 eV screening cutoff): 21 s on 16 vCPUs (AMD EPYC).", "Our DFT code, DD-RSH-CAM single point (16 atoms, 36 k-points): 51 s on 16 vCPUs (AMD EPYC).", "Our DFT code, DD-RSH-CAM's screened stand-in single point with band energies (16 atoms, 36 k-points, bands at 3 k-points): 53 s on 16 vCPUs (AMD EPYC).", "Our DFT code, r²SCAN single point (16 atoms, 54 k-points): 17 s on 4 vCPUs (Intel Xeon Platinum 8259CL).", "Our DFT code, HSE06 single point with band energies (16 atoms, 36 k-points, bands at 3 k-points): 67 s on 16 vCPUs (Intel Xeon).", "Our DFT code, r²SCAN single point with band energies (16 atoms, 108 k-points, bands at 4 k-points): 25 s on 4 vCPUs (Intel Xeon 6975P-C).", "Our DFT code, r²SCAN DFPT Γ-point phonons, permittivity and Born charges with their ground state (16 atoms, 54 k-points, further k-points of its own for the field's response): 1.7 min on 4 vCPUs (Intel Xeon 6975P-C).", "pydefect, finite-size charge corrections, 30 runs: 2 to 3 s each on 4 vCPUs, summing to 61 s.", "Its runs, timed or not, include those on the perfect crystal, and the semilocal search for the defect's structures."]}}